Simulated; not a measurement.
{"formula": "BaSc2O(BO3)2", "space_group": "R32", "property": "effective masses", "method": {"name": "r²SCAN without spin–orbit coupling or phonons, as the bare bands' conductivity masses, averaged over each edge's carriers at 300 K", "program": "The DFT code and BoltzTraP2 26.3.1", "known_error": "We have no test on bands as narrow as its holes', whose masses depend strongly on the functional, and whose real carriers often hop as small polarons, while in our tests the electrons' masses of 12 semiconductors were 8% off HSE06's."}, "notes": ["A carrier's mass is the harmonic mean over directions.", "The distance to the next band is the least at one k-point, among the states within 0.1 eV of the edge.", "The remaining notes are on the crystal's structure and ground state.", "The gap in r²SCAN is typically 20 to 30% too narrow, by our tests."], "values": {"electron_mass_mₑ": 0.66, "electron_masses_by_direction_mₑ": {"in the ab plane": 0.62, "along c": 0.75}, "electron_density_of_states_mass_mₑ": 0.65, "effective_density_of_conduction_states_at_300_K_per_cm3": 1.3e+19, "conduction_bottom_at": "Γ", "distance_to_the_next_conduction_band_eV": 1.07, "hole_mass_mₑ": 3.5, "hole_masses_by_direction_mₑ": {"in the ab plane": 2.4, "along c": 39}, "hole_density_of_states_mass_mₑ": 3.6, "effective_density_of_valence_states_at_300_K_per_cm3": 1.7e+20, "valence_top_at": "Γ", "distance_to_the_next_valence_band_eV": 0.19}, "structure": {"cell": {"a": 5.264, "c": 26.595}, "sites": [["Ba", "3a", 0, 0, 0], ["Sc", "6c", 0, 0, 0.4289], ["B", "6c", 0, 0, 0.27], ["O", "3b", 0, 0, 0.5], ["O", "18f", 0.0475, 0.441, 0.9379]], "relaxed_in": "r²SCAN", "starting_structure": "a calculated one from the Open Quantum Materials Database"}, "ground_state": {"method": "r²SCAN", "program": "dft", "energy_above_hull_meV_per_atom": 137, "magnetic_order": "none"}, "run_times": {"this_property": ["r²SCAN single point with band energies, 3 runs (12 atoms, 49 k-points): from 14 s (bands at 35 k-points) to 21 s (bands at 79 k-points) on 4 vCPUs (AMD EPYC), summing to 54 s.", "r²SCAN single point with band energies, 2 runs (12 atoms, 49 k-points, bands at 320 k-points): 15 to 17 s each on 16 vCPUs (AMD EPYC).", "BoltzTraP2, band interpolation and Boltzmann transport (12 atoms, 3 bands, 158 irreducible k-points): 3 s on 4 vCPUs (Intel Xeon).", "Together these used 12 vCPU-minutes."]}}